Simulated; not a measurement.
{"material": "amorphous SiO₂/largely crystalline HfO₂ with an oxide layer of 75% Ta and 25% Sc", "family": "dipole layers between amorphous silica and largely crystalline hafnia", "design": {"dopant": "Sc", "codopant": "Ta", "share": 75}, "added_cations_1e14_per_cm2": {"Sc": 1.81, "Ta": 5.44}, "method": "Learned potentials made this structure. NEP89 quenched the two films, and PET-MAD relaxed them, and then, with every mass set to 25 u, melted the middle of the stack at 5000 K, held it at 3200 K for 4.5 ps, cooled it to 1400 K in 9 ps and then to 100 K, and relaxed it. r²SCAN at 500 eV (PAW, Γ point, dipole correction) then relaxed it for up to 12 steps, towards 0.12 eV/Å. Atoms tagged 0 stayed where the potentials put them, and those tagged 2 moved as one body. The undoped stacks' and crystalline oxides' values were calculated beforehand in the DFT code, with the same PAW files. A threshold shift is the vacuum step of a blank, which is the same stack with a layer of HfO₂, less this stack's.", "check_against_measurements": "This method missed its check: for six elements, differences between mean shifts were 0.32 V off, where 0.25 was allowed and predicting no change gives 0.44. That supports a large change's direction, and not its size. The other quantities are unchecked. Measured with Sc alone, in other stacks: −0.05 V for a whole film of its oxide, with fixed charge taken out (Adachi et al., ECS Transactions 11(4), 157, 2007).", "limits": "There is no silicon channel, gate metal or fixed charge, and the layer was put at the interface by hand. The potentials have no explicit long-range electrostatics. PET-MAD's energies favour large dipoles more than r²SCAN's do, so it probably exaggerates differences between layers. The slab's free faces can set its gap. The melt's height is fixed by an assumed volume for each oxide, which the added thickness mostly repeats.", "note": "This is one small glass. Its step scatters from glass to glass by 0.6 to 1.2 V, depending on the layer, so only the mean of many is a prediction. A state's shares are as the DFT code divides it among the atoms, and another division would give other shares.", "zero_of_the_shifts": "The blank only adds HfO₂ to HfO₂, which should shift nothing, yet its vacuum step lies 0.26 ± 0.05 V from that of the stack with no layer, for an unknown cause. So the zero of these shifts is unsure by about that much, and those from the blank were mostly more negative than the measured ones. This layer's mean shift is negative from the blank and positive from the stack with no layer, so the calculation doesn't show which way it moves a threshold.", "threshold_shift_of_all_cells_V": {"mean": -0.075, "standard_error": 0.071, "cells": 124, "mean_from_the_stack_with_no_layer": 0.193}, "r2SCAN": {"vacuum_step_hafnia_less_silica_eV": -2.309, "slab_gap_eV": 3.217, "highest_filled_state_shares": {"Si": 0.05, "O": 0.95, "Hf": 0.0, "Ta": 0.0, "Sc": 0.0}, "lowest_empty_state_shares": {"Si": 0.0, "O": 0.36, "Hf": 0.09, "Ta": 0.5, "Sc": 0.05}, "threshold_shift_V": 0.801, "largest_force_left_eV_per_angstrom": 0.1, "dopants": {"Sc": {"effective_coordination_number": 4.49, "oxygen_bond_angstrom": 2.038, "share_of_its_oxygens_on_Si": 0.67, "share_of_its_oxygens_on_Hf": 0.11}, "Ta": {"effective_coordination_number": 5.18, "oxygen_bond_angstrom": 1.953, "share_of_its_oxygens_on_Si": 0.1, "share_of_its_oxygens_on_Hf": 0.8}}, "Si_O_Si_bridges": 44, "oxygens_on_one_Si": 8, "O_O_bonds": 0}, "structure_from_the_learned_potentials": {"cell_angstrom": [10.5, 10.5, 30.0], "elements": "Si O O O O O O Si O Si O O Si O Si Si O O O O O O O Si O Si Si Si O Si O O Si O Si O O O Si Si O O O O O O Si Si O O O O O O Si Si O O O O O Si Si O O O O Si O Si O Si O Hf Hf O Hf Hf Hf O O Hf Hf O O Hf Hf O Hf O O O O O O O Hf O Hf Hf O O O Hf O O O O O O Hf O O Hf O O O Hf O O O Hf O O O Hf O Hf O O O O O O O Hf Hf O Hf Hf O O O O O O O O Ta Ta Sc O O Ta O O O O O Ta Sc O O O O Ta O O Ta O", "tags": "00010101010100010110011010101001110000010110100111100011001011001011111012222121222122121121212221111221221122111111122222211221112121211221211111111111111111111111111111", "positions_angstrom": [[4.192, 7.309, 6.536], [10.113, 2.678, 7.212], [5.676, 0.878, 5.414], [4.358, 4.943, 12.472], [7.445, 2.252, 6.92], [4.189, 7.585, 12.709], [2.158, 2.069, 6.691], [4.348, 8.936, 11.839], [2.629, 6.923, 6.309], [2.656, 0.801, 12.246], [1.363, 6.406, 8.637], [2.486, 5.639, 10.867], [7.486, 5.762, 8.87], [6.693, 7.176, 8.757], [5.198, 10.013, 6.233], [8.388, 0.319, 10.057], [8.448, 8.192, 6.67], [7.617, 5.241, 10.379], [8.77, 7.194, 11.751], [10.499, 6.681, 6.269], [5.989, 3.708, 5.546], [3.877, 3.535, 10.125], [0.713, 7.43, 11.144], [3.377, 1.341, 7.486], [10.05, 9.01, 13.15], [1.363, 6.176, 7.009], [10.125, 0.087, 12.704], [5.959, 2.256, 6.296], [2.959, 9.72, 11.746], [1.162, 3.162, 7.372], [6.44, 9.789, 7.254], [8.653, 4.725, 12.703], [1.103, 6.108, 10.248], [9.48, 0.044, 11.201], [8.837, 1.728, 7.517], [5.156, 6.067, 6.177], [8.263, 9.516, 9.073], [6.666, 4.734, 7.916], [5.213, 7.354, 9.374], [10.144, 4.089, 12.088], [4.788, 8.552, 5.63], [6.394, 1.724, 13.096], [4.909, 5.935, 10.078], [4.737, 2.256, 7.396], [6.952, 0.63, 10.723], [1.644, 3.34, 8.928], [6.424, 5.077, 6.322], [5.801, 0.878, 11.784], [5.481, 9.904, 12.614], [9.173, 0.752, 13.866], [9.581, 2.602, 11.945], [8.926, 6.031, 8.187], [8.643, 1.626, 9.124], [3.774, 10.405, 6.902], [5.021, 6.265, 13.16], [7.864, 5.882, 11.849], [4.245, 7.67, 8.134], [7.83, 5.786, 5.822], [5.05, 8.558, 10.427], [1.404, 4.589, 6.686], [0.642, 4.212, 13.361], [10.202, 7.577, 12.417], [8.938, 6.659, 6.676], [8.978, 0.225, 6.904], [1.131, 0.504, 12.881], [2.813, 1.052, 8.984], [0.032, 4.945, 10.754], [2.665, 2.444, 9.89], [2.027, 2.017, 11.287], [3.917, 4.944, 10.888], [4.364, 1.274, 11.292], [8.029, 9.513, 7.462], [1.006, 0.85, 16.049], [9.506, 1.477, 24.159], [4.259, 9.31, 23.058], [0.76, 7.871, 24.583], [6.008, 1.475, 24.16], [9.543, 7.703, 15.427], [9.506, 6.726, 24.158], [4.391, 1.244, 16.228], [2.508, 8.194, 22.766], [7.756, 9.313, 23.061], [2.508, 6.723, 24.155], [4.208, 4.197, 20.972], [0.754, 5.431, 24.525], [0.758, 4.06, 23.057], [0.728, 2.923, 18.5], [7.752, 5.433, 24.532], [2.443, 0.397, 20.354], [9.893, 4.366, 18.926], [7.759, 2.625, 24.585], [2.703, 8.964, 15.871], [6.008, 2.946, 22.77], [9.547, 9.593, 19.01], [7.759, 7.875, 24.586], [4.257, 7.872, 24.584], [7.756, 4.063, 23.06], [4.383, 9.891, 18.002], [0.606, 8.245, 19.14], [4.357, 8.165, 19.163], [7.701, 9.524, 20.949], [2.508, 2.943, 22.764], [4.256, 2.622, 24.584], [2.436, 5.644, 20.463], [7.753, 0.184, 24.534], [9.496, 0.224, 22.574], [3.424, 1.062, 13.676], [4.188, 9.546, 20.741], [0.76, 2.622, 24.583], [2.503, 0.219, 22.573], [2.694, 0.15, 16.884], [7.666, 7.576, 14.761], [0.537, 7.693, 17.16], [5.86, 5.533, 20.437], [0.809, 9.564, 20.935], [1.94, 9.787, 18.68], [9.432, 2.914, 15.16], [0.758, 9.31, 23.057], [9.506, 8.198, 22.77], [6.003, 0.223, 22.574], [0.754, 0.181, 24.527], [4.258, 4.061, 23.057], [2.504, 5.469, 22.572], [4.23, 1.642, 20.679], [6.216, 7.362, 19.638], [6.008, 6.723, 24.159], [6.002, 5.472, 22.572], [6.176, 0.626, 20.478], [2.532, 7.179, 18.79], [9.568, 5.714, 15.978], [4.258, 0.18, 24.529], [9.762, 1.645, 17.869], [6.009, 8.196, 22.77], [5.379, 4.432, 18.841], [9.495, 5.473, 22.573], [7.851, 8.436, 19.084], [9.504, 0.501, 20.471], [9.507, 2.948, 22.77], [2.508, 1.474, 24.157], [2.519, 7.191, 16.642], [4.257, 5.43, 24.528], [2.717, 1.757, 18.565], [7.804, 4.831, 20.835], [0.754, 4.323, 21.012], [1.89, 5.74, 15.509], [4.616, 7.313, 17.216], [5.757, 9.545, 15.666], [10.457, 6.786, 13.82], [9.655, 5.389, 20.442], [6.142, 7.721, 15.87], [8.339, 2.523, 13.474], [5.149, 6.41, 14.774], [7.421, 7.721, 17.265], [0.346, 4.599, 15.252], [0.7, 1.598, 20.254], [9.176, 6.997, 19.489], [6.743, 10.119, 18.733], [4.137, 6.702, 20.676], [2.535, 4.207, 19.009], [9.633, 1.028, 16.032], [5.106, 0.644, 14.353], [5.629, 1.879, 18.645], [0.753, 6.75, 20.58], [7.846, 1.621, 20.562], [9.359, 9.664, 16.04], [5.912, 0.579, 17.239], [7.371, 1.153, 16.254], [6.507, 6.292, 12.552], [4.132, 3.063, 19.323], [1.023, 3.544, 16.663]]}, "structure_after_r2SCAN": {"cell_angstrom": [10.5, 10.5, 30.0], "elements": "Si O O O O O O Si O Si O O Si O Si Si O O O O O O O Si O Si Si Si O Si O O Si O Si O O O Si Si O O O O O O Si Si O O O O O O Si Si O O O O O Si Si O O O O Si O Si O Si O Hf Hf O Hf Hf Hf O O Hf Hf O O Hf Hf O Hf O O O O O O O Hf O Hf Hf O O O Hf O O O O O O Hf O O Hf O O O Hf O O O Hf O O O Hf O Hf O O O O O O O Hf Hf O Hf Hf O O O O O O O O Ta Ta Sc O O Ta O O O O O Ta Sc O O O O Ta O O Ta O", "tags": "00010101010100010110011010101001110000010110100111100011001011001011111012222121222122121121212221111221221122111111122222211221112121211221211111111111111111111111111111", "positions_angstrom": [[4.192, 7.309, 6.536], [10.113, 2.678, 7.212], [5.676, 0.878, 5.414], [4.315, 4.94, 12.462], [7.445, 2.252, 6.92], [4.16, 7.608, 12.678], [2.158, 2.069, 6.691], [4.292, 8.948, 11.786], [2.629, 6.923, 6.309], [2.495, 0.753, 12.204], [1.363, 6.406, 8.637], [2.445, 5.657, 10.887], [7.486, 5.762, 8.87], [6.693, 7.176, 8.757], [5.198, 10.013, 6.233], [8.302, 0.327, 10.025], [8.448, 8.192, 6.67], [7.602, 5.198, 10.36], [8.738, 7.193, 11.679], [10.499, 6.681, 6.269], [5.989, 3.708, 5.546], [3.838, 3.533, 10.147], [0.682, 7.468, 11.109], [3.377, 1.341, 7.486], [9.914, 8.957, 13.206], [1.363, 6.176, 7.009], [9.959, 0.04, 12.715], [5.959, 2.256, 6.296], [2.886, 9.701, 11.685], [1.162, 3.162, 7.372], [6.44, 9.789, 7.254], [8.631, 4.746, 12.678], [1.078, 6.129, 10.229], [9.277, -0.008, 11.251], [8.837, 1.728, 7.517], [5.156, 6.067, 6.177], [8.263, 9.516, 9.073], [6.666, 4.734, 7.916], [5.213, 7.354, 9.374], [10.099, 4.08, 12.011], [4.788, 8.552, 5.63], [6.316, 1.777, 12.95], [4.873, 5.943, 10.079], [4.737, 2.256, 7.396], [6.814, 0.657, 10.559], [1.644, 3.34, 8.928], [6.424, 5.077, 6.322], [5.714, 0.909, 11.658], [5.411, 9.949, 12.527], [9.05, 0.792, 13.838], [9.488, 2.616, 11.859], [8.926, 6.031, 8.187], [8.643, 1.626, 9.124], [3.774, 10.405, 6.902], [4.992, 6.274, 13.089], [7.836, 5.882, 11.804], [4.245, 7.67, 8.134], [7.83, 5.786, 5.822], [5.03, 8.573, 10.403], [1.404, 4.589, 6.686], [0.61, 4.178, 13.269], [10.158, 7.562, 12.366], [8.938, 6.659, 6.676], [8.978, 0.225, 6.904], [0.979, 0.404, 12.786], [2.813, 1.052, 8.984], [-0.009, 4.974, 10.711], [2.642, 2.427, 9.897], [1.917, 1.995, 11.26], [3.872, 4.953, 10.875], [4.248, 1.295, 11.266], [8.029, 9.513, 7.462], [0.877, 1.04, 15.889], [9.49, 1.573, 23.853], [4.242, 9.406, 22.752], [0.744, 7.967, 24.276], [5.991, 1.571, 23.854], [9.439, 7.824, 15.276], [9.49, 6.822, 23.852], [4.356, 1.398, 16.027], [2.492, 8.29, 22.46], [7.74, 9.409, 22.755], [2.492, 6.819, 23.849], [4.194, 4.299, 20.675], [0.738, 5.527, 24.219], [0.741, 4.156, 22.75], [0.71, 3.092, 18.371], [7.736, 5.529, 24.226], [2.417, 0.502, 20.038], [9.777, 4.486, 18.626], [7.742, 2.721, 24.279], [2.659, 9.097, 15.593], [5.992, 3.042, 22.464], [9.495, 9.678, 18.722], [7.743, 7.971, 24.28], [4.241, 7.968, 24.278], [7.74, 4.159, 22.753], [4.172, 10.049, 17.792], [0.585, 8.375, 18.88], [4.444, 8.292, 18.917], [7.681, 9.611, 20.649], [2.492, 3.039, 22.458], [4.239, 2.718, 24.278], [2.445, 5.798, 20.172], [7.736, 0.28, 24.228], [9.479, 0.32, 22.268], [3.213, 1.018, 13.658], [4.2, 9.652, 20.493], [0.744, 2.718, 24.277], [2.487, 0.315, 22.267], [2.588, 0.294, 16.581], [7.603, 7.738, 14.458], [0.542, 7.807, 16.914], [5.87, 5.575, 20.123], [0.805, 9.653, 20.633], [1.752, 10.008, 18.347], [9.305, 2.984, 15.074], [0.742, 9.406, 22.751], [9.49, 8.294, 22.464], [5.987, 0.319, 22.268], [0.738, 0.277, 24.221], [4.241, 4.157, 22.751], [2.488, 5.565, 22.266], [4.169, 1.76, 20.426], [6.273, 7.366, 19.349], [5.992, 6.819, 23.852], [5.985, 5.568, 22.266], [6.119, 0.699, 20.222], [2.548, 7.404, 18.567], [9.497, 5.838, 15.858], [4.242, 0.276, 24.223], [9.727, 1.702, 17.904], [5.992, 8.292, 22.464], [5.373, 4.489, 18.528], [9.479, 5.569, 22.267], [7.845, 8.523, 18.831], [9.498, 0.666, 20.081], [9.491, 3.044, 22.464], [2.492, 1.57, 23.851], [2.512, 7.346, 16.418], [4.241, 5.526, 24.222], [2.676, 1.913, 18.296], [7.79, 4.886, 20.564], [0.74, 4.404, 20.664], [1.882, 5.826, 15.384], [4.636, 7.486, 17.001], [5.712, 9.659, 15.486], [10.441, 6.732, 13.735], [9.629, 5.492, 20.146], [6.154, 7.826, 15.64], [8.246, 2.578, 13.391], [5.169, 6.409, 14.694], [7.52, 7.795, 16.958], [0.297, 4.758, 15.105], [0.739, 1.723, 20.094], [9.17, 7.108, 19.226], [6.463, 10.006, 18.517], [4.173, 6.793, 20.374], [2.532, 4.373, 18.726], [9.511, 1.156, 15.983], [4.984, 0.744, 14.18], [5.609, 1.931, 18.455], [0.741, 6.839, 20.299], [7.795, 1.688, 20.265], [9.312, 9.778, 15.939], [5.8, 0.645, 17.043], [7.354, 1.224, 16.215], [6.461, 6.304, 12.453], [4.098, 3.16, 19.048], [0.913, 3.668, 16.518]]}, "run_times": ["melt and quench of 2 cells with the learned potential PET-MAD, 64 runs (170 atoms): 2,195 to 5,505 s each on 4 vCPUs (AMD EPYC, Intel Xeon).", "r²SCAN relaxation, 126 runs (170 atoms): 146 to 971 s each on 16 vCPUs (AMD EPYC, Intel Xeon).", "HSE06 single point, 4 runs (170 atoms): 446 to 531 s each on 16 vCPUs (AMD EPYC)."]}